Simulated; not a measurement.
{"material": "amorphous Si₀.₇Y₀.₃O₁.₈₅ on GaAs", "family": "amorphous insulators on silicon, germanium and other cubic channels", "design": {"channel": "GaAs", "host": "Si", "guest": "Y", "share": 0.3, "nitrogen": 0}, "what": "one cell of amorphous Si₀.₇Y₀.₃O₁.₈₅", "formula": "Y12O74Si28", "method": "Quenched from the melt with the learned potential PET-MAD, which also gave the vibrations, and relaxed with its cell in r²SCAN (our DFT code). The gap with vibrations is from one snapshot, so its difference from the gap at rest is noisy. A gap is at Γ. It passes over one filled level for every 20 anions, and up to as many empty ones that are spread over fewer than ten atoms. The optical permittivity is from r²SCAN in VASP.", "check_against_measurements": {"summary": "This method failed its check, against internal photoemission from one group on 12 channels and photoemission from seven groups on silicon. Between channels, a change in the insulator's conduction edge over the channel's valence edge was 0.68 eV off (root mean square), where 0.5 was allowed and predicting no change gives 0.70. A change of insulator was 0.69 eV off for electrons, against 0.64, and 0.87 for holes, against 0.92. Without silica, both were about twice as far off as predicting no change. Against internal photoemission, the conduction edges of insulators other than silica lay 0.5 eV too low on silicon, on average, and 0.5 eV too high on germanium. Barriers for holes were 0.7 eV too high on average, and Al₂O₃'s and HfO₂'s on silicon 0.9 to 2.3 eV too high. Nine of the alloy channels weren't compared, SiGe among them. The channel's gap, which the barrier for electrons subtracts, is unchecked, as are the density, the permittivity and the bonds.", "properties": {}}, "caveats": ["By our own rule, a cell is partly crystallised if its cations' strongest Bragg peak is over half a perfect crystal's. Glassy ones have 0.15 to 0.4 of it, and some lie between.", "The hybrid's gaps of these glasses can miss those of real films by about 2 eV either way. Silica's is 9.9 eV against a measured 8.9 (Afanas'ev and Stesmans, 2000)."], "quench_ps": 13.8, "partly_crystallised": false, "density_g_cm3": 3.092, "optical_permittivity_zz": 2.58, "gap_ev": {"r2scan": 5.313, "hse06": 6.403, "dielectric_dependent_pbe0": 8.517, "dielectric_dependent_pbe0_with_vibrations": 8.116}, "cations": {"Si": {"anions_around": 4.0, "median_bond_angstrom": 1.619}, "Y": {"anions_around": 6.417, "median_bond_angstrom": 2.324}}, "largest_force_left_ev_angstrom": 0.024, "structure_from_learned_potential": {"lattice_angstrom": [[11.86, 0.0, 0.0], [0.0, 11.86, 0.0], [0.0, 0.0, 11.86]], "sites_fractional": [["O", 0.599, 0.6214, 0.9259], ["O", 0.7157, 0.2049, 0.3639], ["O", 0.0856, 0.4881, 0.5449], ["Si", 0.8332, 0.8342, 0.9909], ["Si", 0.2098, 0.1824, 0.6095], ["O", 0.014, 0.8545, 0.7061], ["O", 0.869, 0.519, 0.5764], ["Si", 0.2252, 0.8259, 0.9971], ["Si", 0.5053, 0.4607, 0.4862], ["O", 0.1799, 0.1641, 0.0604], ["Si", 0.9676, 0.4238, 0.5753], ["O", 0.2239, 0.8458, 0.8622], ["O", 0.4991, 0.7374, 0.6941], ["Si", 0.7842, 0.5431, 0.681], ["Si", 0.6403, 0.1789, 0.7478], ["Si", 0.5612, 0.4014, 0.7031], ["Y", 0.3319, 0.7025, 0.8086], ["O", 0.2253, 0.1575, 0.4692], ["Si", 0.4374, 0.8147, 0.5995], ["O", 0.7625, 0.2353, 0.7639], ["O", 0.9623, 0.3232, 0.485], ["O", 0.3883, 0.5454, 0.9069], ["Y", 0.1342, 0.4033, 0.7897], ["Si", 0.0809, 0.1987, 0.1473], ["O", 0.2717, 0.6986, 0.0058], ["O", 0.7009, 0.8032, 0.9993], ["O", 0.2135, 0.582, 0.703], ["Si", 0.7637, 0.7722, 0.5669], ["O", 0.6873, 0.7569, 0.4568], ["Y", 0.9142, 0.1756, 0.6299], ["O", 0.4729, 0.8315, 0.8993], ["O", 0.9499, 0.519, 0.0925], ["O", 0.5564, 0.4187, 0.8391], ["O", 0.4926, 0.8114, 0.125], ["O", 0.2042, 0.3167, 0.6154], ["Y", 0.6361, 0.7741, 0.8234], ["Si", 0.7772, 0.0855, 0.3881], ["O", 0.5858, 0.3569, 0.4547], ["O", 0.7211, 0.3711, 0.0365], ["O", 0.3997, 0.4644, 0.4028], ["O", 0.0796, 0.703, 0.5658], ["O", 0.2011, 0.4484, 0.3127], ["O", 0.6795, 0.0012, 0.4483], ["Si", 0.9112, 0.6447, 0.1272], ["O", 0.2155, 0.2721, 0.8657], ["O", 0.4936, 0.1823, 0.362], ["O", 0.3165, 0.3423, 0.0574], ["O", 0.337, 0.961, 0.3724], ["O", 0.1075, 0.8464, 0.0621], ["O", 0.6471, 0.0864, 0.6489], ["Y", 0.1317, 0.3139, 0.4078], ["Si", 0.9088, 0.0126, 0.1744], ["O", 0.3124, 0.8333, 0.646], ["O", 0.0557, 0.3338, 0.1374], ["Y", 0.1552, 0.0004, 0.3644], ["O", 0.5497, 0.6971, 0.29], ["O", 0.3089, 0.0991, 0.6552], ["O", 0.142, 0.4886, 0.9827], ["O", 0.7885, 0.6451, 0.1816], ["Si", 0.6394, 0.9763, 0.5751], ["Si", 0.0776, 0.8209, 0.1927], ["O", 0.8463, 0.8669, 0.8578], ["Si", 0.5721, 0.6937, 0.421], ["O", 0.5043, 0.9397, 0.5761], ["O", 0.8816, 0.0966, 0.4696], ["O", 0.32, 0.9112, 0.0525], ["O", 0.8613, 0.9385, 0.072], ["O", 0.042, 0.0005, 0.854], ["O", 0.0075, 0.9351, 0.2376], ["O", 0.0926, 0.1258, 0.6514], ["O", 0.6807, 0.4548, 0.6661], ["O", 0.5274, 0.4674, 0.0629], ["Si", 0.2909, 0.5375, 0.3589], ["Si", 0.94, 0.9454, 0.7879], ["Si", 0.5054, 0.1333, 0.9734], ["Y", 0.404, 0.0847, 0.4795], ["O", 0.5489, 0.233, 0.0542], ["O", 0.0893, 0.9193, 0.5127], ["Si", 0.0178, 0.8224, 0.5722], ["Y", 0.2937, 0.5193, 0.0778], ["O", 0.7026, 0.8735, 0.6401], ["Si", 0.6045, 0.3491, 0.0981], ["O", 0.5819, 0.5722, 0.4769], ["Si", 0.2716, 0.2377, 0.9844], ["O", 0.9092, 0.7242, 0.0143], ["O", 0.7445, 0.6752, 0.6629], ["O", 0.9702, 0.3621, 0.698], ["Si", 0.4546, 0.8915, 0.0215], ["Y", 0.1805, 0.9696, 0.732], ["O", 0.3248, 0.6185, 0.2539], ["Si", 0.517, 0.5131, 0.9295], ["O", 0.5212, 0.0103, 0.0302], ["O", 0.3738, 0.1503, 0.9484], ["O", 0.2527, 0.6076, 0.4721], ["O", 0.8674, 0.0247, 0.7094], ["O", 0.5534, 0.2674, 0.6893], ["O", 0.9838, 0.3618, 0.9281], ["O", 0.1141, 0.1737, 0.2784], ["Y", 0.3753, 0.8022, 0.2752], ["O", 0.6008, 0.3449, 0.2342], ["O", 0.8105, 0.0323, 0.2657], ["O", 0.9652, 0.126, 0.1253], ["Si", 0.0335, 0.4261, 0.0373], ["Si", 0.5958, 0.2686, 0.3494], ["Si", 0.1637, 0.5982, 0.5762], ["O", 0.0071, 0.7056, 0.2076], ["O", 0.1875, 0.8302, 0.2703], ["O", 0.4572, 0.7588, 0.4715], ["Y", 0.8125, 0.3716, 0.8815], ["O", 0.8887, 0.8018, 0.5294], ["O", 0.8284, 0.5352, 0.8063], ["O", 0.5846, 0.1291, 0.8607], ["O", 0.4671, 0.4536, 0.6196], ["Y", 0.6261, 0.6761, 0.1182]]}, "structure_after_r2scan": {"lattice_angstrom": [[11.87, 0.081, 0.656], [0.081, 11.976, 0.464], [0.656, 0.464, 11.53]], "sites_fractional": [["O", 0.6154, 0.6237, 0.935], ["O", 0.755, 0.2225, 0.3929], ["O", 0.1282, 0.4792, 0.575], ["Si", 0.7965, 0.8387, 0.003], ["Si", 0.226, 0.1892, 0.5928], ["O", 0.9655, 0.8115, 0.7171], ["O", 0.9091, 0.5078, 0.5633], ["Si", 0.1959, 0.8205, 0.9907], ["Si", 0.5134, 0.4644, 0.4781], ["O", 0.164, 0.2007, 0.0116], ["Si", 0.0086, 0.4137, 0.5697], ["O", 0.1954, 0.8314, 0.8509], ["O", 0.5058, 0.7429, 0.7067], ["Si", 0.8034, 0.5285, 0.6625], ["Si", 0.652, 0.1748, 0.7563], ["Si", 0.5822, 0.4053, 0.6948], ["Y", 0.3321, 0.7024, 0.8173], ["O", 0.2574, 0.2108, 0.4483], ["Si", 0.4511, 0.8219, 0.6077], ["O", 0.7816, 0.2163, 0.7474], ["O", 0.0202, 0.3288, 0.4682], ["O", 0.4106, 0.5632, 0.9299], ["Y", 0.16, 0.4073, 0.7806], ["Si", 0.0672, 0.1906, 0.1216], ["O", 0.2576, 0.7003, 0.0103], ["O", 0.6628, 0.8152, 0.0219], ["O", 0.2351, 0.5905, 0.7025], ["Si", 0.7695, 0.7672, 0.5568], ["O", 0.6937, 0.7568, 0.4522], ["Y", 0.9314, 0.1698, 0.6035], ["O", 0.4594, 0.8476, 0.8988], ["O", 0.8998, 0.5116, 0.1109], ["O", 0.5708, 0.4362, 0.8285], ["O", 0.4281, 0.8116, 0.1282], ["O", 0.2374, 0.2898, 0.6717], ["Y", 0.6276, 0.7859, 0.8354], ["Si", 0.8083, 0.0975, 0.3845], ["O", 0.5972, 0.3627, 0.4512], ["O", 0.7317, 0.3255, 0.0103], ["O", 0.3969, 0.4482, 0.4215], ["O", 0.0818, 0.6897, 0.5689], ["O", 0.2173, 0.476, 0.3038], ["O", 0.7206, 0.0139, 0.4679], ["Si", 0.8631, 0.6384, 0.1434], ["O", 0.2636, 0.3896, 0.9213], ["O", 0.541, 0.1692, 0.3775], ["O", 0.2791, 0.3247, 0.1389], ["O", 0.2988, 0.9618, 0.3603], ["O", 0.0747, 0.826, 0.0668], ["O", 0.6352, 0.0641, 0.6869], ["Y", 0.1581, 0.3059, 0.3184], ["Si", 0.8942, 0.008, 0.161], ["O", 0.3207, 0.8381, 0.6497], ["O", 0.0206, 0.3177, 0.1527], ["Y", 0.1107, 0.9843, 0.3584], ["O", 0.5495, 0.771, 0.2889], ["O", 0.3105, 0.0824, 0.6216], ["O", 0.1147, 0.515, 0.0787], ["O", 0.7346, 0.637, 0.1995], ["Si", 0.6497, 0.9783, 0.5889], ["Si", 0.0383, 0.8008, 0.205], ["O", 0.8076, 0.8806, 0.8629], ["Si", 0.5776, 0.7144, 0.4105], ["O", 0.5193, 0.9428, 0.5662], ["O", 0.9329, 0.0924, 0.4263], ["O", 0.2743, 0.9222, 0.0247], ["O", 0.8337, 0.9397, 0.0736], ["O", 0.0169, 0.9871, 0.8207], ["O", 0.9734, 0.9227, 0.2385], ["O", 0.1042, 0.1263, 0.6166], ["O", 0.7021, 0.4514, 0.6309], ["O", 0.542, 0.4421, 0.0605], ["Si", 0.3163, 0.5363, 0.3562], ["Si", 0.9155, 0.9308, 0.7695], ["Si", 0.4984, 0.1459, 0.9958], ["Y", 0.3989, 0.0747, 0.4445], ["O", 0.5434, 0.2158, 0.0949], ["O", 0.091, 0.9063, 0.5384], ["Si", 0.0085, 0.8022, 0.5812], ["Y", 0.2849, 0.5211, 0.0911], ["O", 0.7046, 0.8601, 0.6408], ["Si", 0.6192, 0.3277, 0.0974], ["O", 0.5725, 0.58, 0.4237], ["Si", 0.2767, 0.2803, 0.0096], ["O", 0.87, 0.7261, 0.0245], ["O", 0.7626, 0.6597, 0.6496], ["O", 0.9895, 0.3376, 0.6946], ["Si", 0.4116, 0.901, 0.0201], ["Y", 0.1733, 0.957, 0.7034], ["O", 0.3822, 0.6098, 0.2457], ["Si", 0.5371, 0.5152, 0.9331], ["O", 0.4703, 0.018, 0.0415], ["O", 0.3845, 0.2072, 0.9591], ["O", 0.27, 0.626, 0.4551], ["O", 0.8681, 0.0087, 0.6675], ["O", 0.5756, 0.2713, 0.6958], ["O", 0.0091, 0.3961, 0.9351], ["O", 0.1177, 0.1433, 0.2412], ["Y", 0.3463, 0.7962, 0.3043], ["O", 0.64, 0.3351, 0.232], ["O", 0.8022, 0.0603, 0.2539], ["O", 0.969, 0.109, 0.0911], ["Si", 0.0108, 0.4385, 0.0662], ["Si", 0.6303, 0.2686, 0.3602], ["Si", 0.184, 0.6027, 0.5778], ["O", 0.9524, 0.6956, 0.2241], ["O", 0.1432, 0.8081, 0.283], ["O", 0.4617, 0.7589, 0.4874], ["Y", 0.8546, 0.339, 0.8649], ["O", 0.8984, 0.7986, 0.5075], ["O", 0.8298, 0.501, 0.7922], ["O", 0.5977, 0.1436, 0.8882], ["O", 0.4862, 0.4635, 0.6198], ["Y", 0.5765, 0.6774, 0.1345]]}, "run_times": ["r²SCAN and HSE06 on the channel's crystal in our DFT code (8 atoms): 46 s on 16 vCPUs (Intel Xeon).", "melt, quench and vibrations of the glass with PET-MAD, 6 runs (114 atoms): 1,018 to 1,078 s each on 4 vCPUs (Intel Xeon).", "r²SCAN relaxation of the glass in our DFT code, 6 runs (114 atoms): 362 to 572 s each on 16 vCPUs (AMD EPYC, Intel Xeon).", "levels of the glass in our DFT code, once with HSE06 and twice with dielectric-dependent PBE0, 6 runs (114 atoms): 192 to 746 s each on 16 vCPUs (AMD EPYC, Intel Xeon).", "melt and quench of the insulator on the channel with PET-MAD, 10 runs (234 atoms): 440 to 1,219 s each on 16 vCPUs (AMD EPYC, Intel Xeon).", "r²SCAN relaxation of the stack in our DFT code, 10 runs (234 atoms): 242 to 496 s each on 16 vCPUs (AMD EPYC, Intel Xeon)."]}